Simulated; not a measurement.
{"formula": "LiCuNb2O6", "space_group": "R3", "property": "relaxed structure and formation energy", "method": {"name": "r²SCAN", "program": "dft", "known_error": "On oxides and halides in our tests, it missed measured formation enthalpies by 0.07 eV per atom and volumes by 1% on average. Its competing phases and elements may have used any of our builds. Put on one zero, their energies agreed within 0.13 meV per atom in nine of ten, but about one magnetic run in fifty ended in another state."}, "notes": ["A learned potential took the relaxation's first steps, and DFT finished it. No distortion of lower symmetry was looked for, except any that an order of spins or orbitals brings, so the crystal may be unstable against one.", "The hull is built from a list of measured and predicted phases of these elements, in the same method. Most of those were relaxed by a learned potential and then loosely by DFT, which in a few left the potential's cell as it was.", "In our tests the cohesive energies of 22 transition metals missed by 0.4 eV per atom on average, and a compound carries its elements' errors in proportion.", "A label such as Nb1 counts that element's sites, in the structure's order.", "The formation energy is relative to bcc Li, fcc Cu, bcc Nb and O₂ molecules.", "Our list of phases has no other structure of this formula, so none was compared.", "r²SCAN binds monovalent Cu in oxides too weakly against divalent Cu and the metal, by about 0.1 eV for each Cu atom in our test against measurement. So it makes Cu₂O unstable against CuO and Cu, though the real one is stable.", "r²SCAN puts Cu's and Ag's filled d levels too high, so such a compound's gap is typically 0.8 to 1.5 eV too narrow, and can close."], "values": {"formation_energy_eV_per_atom": -2.444, "energy_above_hull_meV_per_atom": 51, "cohesive_energy_eV_per_atom": 5.98, "band_gap_eV": 1.26, "gap_is_direct": false, "least_direct_gap_eV": 1.28, "density_g_per_cm3": 5.39, "volume_Å3_per_atom": 10.85, "magnetic_order": "none", "dimensions_of_bonding": 3, "is_polar": true, "nearest_neighbours_Å": {"Nb–O": 1.88, "Cu–O": 1.98, "Li–O": 2.04}, "neighbours": {"Li": "6 O (3 at 2.04 and 3 at 2.24 Å) [LiO₆ octahedron, angles 75 to 109°]", "Cu": "6 O (3 at 1.98 and 3 at 2.77 Å) [CuO₃ trigonal plane; 3 more O at 2.94 Å]", "Nb1": "6 O (3 at 1.88 and 3 at 2.15 Å) [NbO₆ octahedron, uneven bonds, angles 79 to 98°]", "Nb2": "6 O (3 at 1.91 and 3 at 2.11 Å) [NbO₆ octahedron, uneven bonds, angles 84 to 97°]", "O1": "2 Nb at 1.88 and 2.11 Å, 1 Li at 2.04 Å and 1 Cu at 2.77 Å", "O2": "2 Nb at 1.91 and 2.15 Å, 1 Cu at 1.98 Å and 1 Li at 2.24 Å"}, "shortest_distances_of_other_pairs_Å": {"Li–Nb": 3.06, "Cu–Nb": 3.18, "Li–Cu": 3.45, "Nb–Nb": 3.74}, "lowest_mixture_of_other_formulas": [{"formula": "LiNb3O8", "space_group": "P2_1/c", "share_of_atoms": 0.6, "formation_energy_eV_per_atom": -2.864, "structure_is_from": "the Materials Project"}, {"formula": "LiNbO3", "space_group": "R3c", "share_of_atoms": 0.25, "formation_energy_eV_per_atom": -2.797, "structure_is_from": "the Materials Project"}, {"formula": "CuO", "space_group": "C2/c", "share_of_atoms": 0.1, "formation_energy_eV_per_atom": -0.771, "structure_is_from": "the Materials Project"}, {"formula": "Cu", "share_of_atoms": 0.05}], "energy_above_that_mixture_meV_per_atom": 51}, "structure": {"cell": {"a": 5.174, "c": 14.036}, "sites": [["Li", "3a", 0, 0, 0], ["Cu", "3a", 0, 0, 0.4569], ["Nb", "3a", 0, 0, 0.2184], ["Nb", "3a", 0, 0, 0.7124], ["O", "9b", 0.0388, 0.3358, 0.2836], ["O", "9b", 0.0545, 0.7105, 0.7806]], "relaxed_in": "r²SCAN", "before_relaxation": {"source": "a calculated one from the Alexandria database", "space_group": "R3", "cell": {"a": 5.24, "c": 14.307}, "sites": [["Li", "3a", 0, 0, 0], ["Cu", "3a", 0, 0, 0.4535], ["Nb", "3a", 0, 0, 0.2181], ["Nb", "3a", 0, 0, 0.7119], ["O", "9b", 0.0387, 0.3357, 0.2827], ["O", "9b", 0.0522, 0.708, 0.7794]]}}, "notes_on_the_results": {"notes": ["Through its 6 O, Li shares a face with 1 Nb, edges with 3 Nb, and corners with 6 Cu and 3 Nb. Through its 6 O, Cu shares a face with 1 Nb, edges with 3 Nb, and corners with 6 Li and 3 Nb. Through its 6 O, Nb1 shares a face with 1 Li, edges with 3 Cu, and corners with 3 Li and 6 Nb (Nb–O–Nb 139 to 143°). Through its 6 O, Nb2 shares a face with 1 Cu, edges with 3 Li, and corners with 3 Cu and 6 Nb (Nb–O–Nb 139 to 143°).", "No moments survive from a start with parallel spins.", "The band gap is indirect, from the zone-boundary point k = (0, 0.5, 1) to a point near k = (0.14, 0.39, 0.95). At their nearest, the two edges' k-points lie 0.18 Å⁻¹ apart. The least direct gap lies at a point near k = (0.1, 0.43, 1.05). Here k is in the reciprocal axes of the conventional cell."]}, "run_times": {"relaxation_and_ground_state": ["The learned potential PET-MAD, first guess at the structure, which DFT may not use (10 atoms): 38 s on 4 vCPUs (AMD EPYC).", "r²SCAN single point, 2 runs (10 atoms): 13 s (98 k-points, spin-polarised) and 17 s (7×7×7 k-mesh) on 4 vCPUs (Intel Xeon).", "r²SCAN relaxation (10 atoms, 98 k-points, 6 steps): 16 s on 4 vCPUs (Intel Xeon).", "r²SCAN single point with band energies, 2 runs (10 atoms, 98 k-points): 12 s (bands at 38 k-points) and 24 s (bands at 92 k-points) on 4 vCPUs (Intel Xeon).", "Together these used 8.0 vCPU-minutes."]}}